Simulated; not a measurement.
{"formula": "Li3PmSc2S6", "space_group": "C2/m", "property": "effective masses", "method": {"name": "r²SCAN without spin–orbit coupling or phonons, as the bare bands' conductivity masses, averaged over each edge's carriers at 300 K", "program": "Our DFT code and BoltzTraP2 26.3.1", "known_error": "We have no test with 4f electrons in the core, and in our tests against HSE06 with spin–orbit coupling, r²SCAN's mean masses were 8% off for the electrons of 12 semiconductors and 13% off for the holes of nine, which were mostly too light."}, "notes": ["A carrier's mass is the harmonic mean over directions.", "The distance to the next band is the least at one k-point, among the states within 0.1 eV of the edge.", "Real 4f levels, which are left out, can lie within the gap, and then take the place of a band edge.", "Coordinates of k are in the reciprocal axes of the conventional cell.", "The remaining notes are on the crystal's structure and ground state.", "Pm is calculated as trivalent, with its 4f electrons held in the core, so their moment and levels are left out. Its PAW file is pslibrary's, regenerated with an added f projector that was set by agreement with VASP.", "The gap in r²SCAN is usually too narrow, but the 4f levels that are left out, above all Pr's and Tb's, can really lie inside a wide gap, and make the real one narrower still."], "structure": {"cell": {"a": 6.598, "b": 11.44, "c": 6.505, "beta": 109.63}, "sites": [["Li", "2a", 0, 0, 0], ["Li", "4g", 0, 0.3288, 0], ["Pm", "2d", 0, 0.5, 0.5], ["Sc", "4h", 0, 0.1666, 0.5], ["S", "4i", 0.2276, 0, 0.746], ["S", "8j", 0.2426, 0.1769, 0.257]], "relaxed_in": "r²SCAN", "starting_structure": "a calculated one from the Alexandria database"}, "values": {"electron_mass_mₑ": 0.61, "electron_masses_by_direction_mₑ": {"along b": 0.53, "at 2° from the normal to the bc plane": 0.58, "at 2° from c": 0.76}, "electron_density_of_states_mass_mₑ": 1.2, "effective_density_of_conduction_states_at_300_K_per_cm3": 3.4e+19, "conduction_bottom_at": "zone-boundary point k = (0, 1, 0)", "distance_to_the_next_conduction_band_eV": 0.38, "hole_mass_mₑ": 0.94, "hole_masses_by_direction_mₑ": {"normal to the ab plane": 0.46, "along b": 2.0, "along a": 2.0}, "hole_density_of_states_mass_mₑ": 2.8, "effective_density_of_valence_states_at_300_K_per_cm3": 1.2e+20, "valence_top_at": "near k = (0.13, 0.09, −0.04)", "distance_to_the_next_valence_band_eV": 0.0}, "ground_state": {"method": "r²SCAN", "program": "our DFT code", "energy_above_hull_meV_per_atom": 18, "magnetic_order_without_4f_moments": "none"}, "run_times": {"this_property": ["Our DFT code, r²SCAN single point with band energies, 5 runs (12 atoms, 36 k-points): from 5 s (bands at 78 k-points) to 16 s (bands at 320 k-points) on 16 vCPUs (Intel Xeon), summing to 56 s.", "Our DFT code, r²SCAN single point with band energies (12 atoms, 36 k-points, bands at 1 k-point): 11 s on 4 vCPUs (Intel Xeon).", "BoltzTraP2, band interpolation and Boltzmann transport (12 atoms, 5 bands, 586 irreducible k-points): 9 s on 4 vCPUs (AMD EPYC).", "Together these used 16 vCPU-minutes."]}}